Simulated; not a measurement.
{"formula": "C14H11KO4", "space_group": "C2/c", "property": "band gap under pressure", "method": {"name": "r²SCAN+rVV10, from cells of slightly less and more volume with the shape and atoms relaxed, at 0 K", "program": "dft", "known_error": "In our tests of r²SCAN on nine mostly stiff crystals without moments, the gap's dE/d ln V was on average 1.0 eV from the measured one and its dE/dP 7 meV per GPa, though a soft crystal's error per GPa can be many times that."}, "notes": ["Its molecules, chains or layers are only weakly bound to one another, so the modulus, and any slope per GPa, is rough.", "The remaining notes are on the crystal's structure and ground state.", "The gap in r²SCAN+rVV10 is typically 20 to 30% too narrow, by our tests."], "values": {"gap_slope_with_pressure_meV_per_GPa": -210, "gap_slope_with_log_volume_eV": 2.75, "least_direct_gap_slope_with_log_volume_eV": 2.08, "hydrostatic_bulk_modulus_GPa": 13.1}, "structure": {"cell": {"a": 29.239, "b": 3.704, "c": 11.018, "beta": 96.48}, "sites": [["K", "4e", 0, 0.3243, 0.25], ["H", "4a", 0, 0, 0], ["H", "8f", 0.104, -0.0127, 0.2157], ["H", "8f", 0.1348, 0.4371, 0.8763], ["H", "8f", 0.1847, 0.0765, 0.3029], ["H", "8f", 0.2163, 0.4688, 0.464], ["H", "8f", 0.2411, 0.3464, 0.1772], ["C", "8f", 0.0667, 0.1448, 0.9835], ["C", "8f", 0.1147, 0.2063, 0.0401], ["C", "8f", 0.1285, 0.1076, 0.1609], ["C", "8f", 0.1464, 0.3594, 0.9696], ["C", "8f", 0.174, 0.158, 0.2095], ["C", "8f", 0.1917, 0.4108, 0.0187], ["C", "8f", 0.2056, 0.3086, 0.1387], ["O", "8f", 0.0379, 0.0268, 0.0556], ["O", "8f", 0.0557, 0.2024, 0.8729]], "relaxed_in": "r²SCAN+rVV10", "starting_structure": "a measured one from the Crystallography Open Database"}, "ground_state": {"method": "r²SCAN+rVV10", "program": "dft", "energy_above_hull_meV_per_atom": 145, "band_gap_eV": 3.7, "magnetic_order": "none"}, "notes_on_the_results": {"notes": ["With 2% less and more volume (steps of 0.02 in ln V), and the shape and atoms relaxed, the pressure changes by +0.28 and −0.24 GPa, which is a bulk modulus of 13.1 GPa. Each 1% of volume changes a by 0.23%, b by 0.56% and c by 0.25%, and the angles too.", "The r²SCAN+rVV10 gap changes by −56 meV when squeezed and by +54 meV when stretched, so dE/d ln V is 2.75 eV and dE/dP is −209.6 meV per GPa.", "The least direct gap changes by −42 meV when squeezed and by +41 meV when stretched, so its dE/d ln V is 2.08 eV and its dE/dP is −158.7 meV per GPa.", "The remaining notes are on the crystal's structure and ground state.", "Its volume ends 5% smaller than in the measured structure from which it began. The calculation leaves out thermal and zero-point expansion."]}, "run_times": {"this_property": ["r²SCAN+rVV10 relaxation in a fixed cell, 9 runs (60 atoms, 80 k-points): from 22 s (1 step) to 72 s (8 steps) on 16 vCPUs (AMD EPYC), summing to 7.2 min.", "r²SCAN+rVV10 single point with band energies, 3 runs (60 atoms, bands at 28 k-points): from 16 s (24 k-points) to 18 s (40 k-points) on 16 vCPUs (AMD EPYC), summing to 50 s.", "Together these used 2.1 vCPU-hours."]}}